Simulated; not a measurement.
{"formula": "Zr2TcRu", "space_group": "Fm-3m", "property": "optical response and colour of a metal", "method": {"name": "r²SCAN", "program": "dft", "known_error": "In our tests on 21 metals, its reflectance near 633 nm missed the measured one by 4 percentage points in the median, but by 19 to 28 in copper, TiN and AuAl₂, and in an earlier test by 38 in VN."}, "notes": ["The spectrum is that of independent particles, without local fields or spin–orbit coupling. The free electrons' damping isn't calculated, but taken as 0.1 eV. The transitions between bands are smeared by 0.1 eV, and their lifetimes, which would smooth peaks and dips, are left out.", "A reflectance is a flat surface's at normal incidence, and the colour is that of its mirror reflection in daylight. They and ε are means over polarisations. The film is free-standing and has that mean ε, and the sunlight is AM1.5G. The sphere is far smaller than the wavelength, and a value for a range is a mean over photon energy.", "The lowest plasmon is taken as the first energy at which ε₁ rises through zero with an ε₂ under 2, or under 5 if that zero is sharp. The strongest peak of energy loss can lie far higher. Over 8 eV ε₁ often grazes zero, so the plasmon can be many eV wide, and another zero could have counted. Its energy hasn't been tested against measurement."], "structure": {"cell": {"a": 6.531}, "sites": [["Zr", "8c", 0.25, 0.25, 0.25], ["Tc", "4a", 0, 0, 0], ["Ru", "4b", 0.5, 0.5, 0.5]], "relaxed_in": "r²SCAN", "starting_structure": "a calculated one from the Materials Project"}, "values": {"unscreened_plasma_energy_of_free_electrons_eV": 6.32, "lowest_plasmon_eV": 11.75, "interband_onset_eV": null, "reflectance_percent": {"450 nm": 54, "550 nm": 52, "633 nm": 52, "650 nm": 51}, "permittivity_at_633_nm": {"ε1": 18, "ε2": 24}, "interband_ε2": {"0.5 eV": 13, "0.75 eV": 9.8, "1 eV": 10, "1.25 eV": 10, "1.5 eV": 11, "2 eV": 25, "3 eV": 30, "5 eV": 12}, "colour_CIELAB": {"L*": 78, "a*": 1, "b*": -1, "C*": 2}, "sunlight_absorbed_by_an_opaque_piece_percent": 44, "daylight_through_a_10_nm_film_percent": 17, "absorption_of_a_small_sphere_in_water_um2_per_um3": {"400 to 700 nm": 7.5, "700 to 1350 nm": 6.7}, "mean_interband_ε2_from_800_to_2500_nm": 11}, "ground_state": {"method": "r²SCAN", "program": "dft", "energy_above_hull_meV_per_atom": 0, "magnetic_order": "none"}, "notes_on_the_results": {"notes": ["The mean ε₁ first rises through zero at 1.26 eV, but with an ε₂ of 12 that is too damped to count as a plasmon. The lowest zero that is sharp, or has little loss, is the plasmon at 11.75 eV.", "Up to 8 eV, the mean ε₂ of the transitions between bands has a local peak of 32 at 3.1 eV. It is already over 1 at 0.3 eV, the lowest energy that is looked at, so no onset is given. A clear window, in which it stays under 1 just above the plasmon, is looked for only where the plasmon lies under 5 eV.", "Between 0.5 and 5 eV, a small sphere of it in water absorbs with its most prominent peak at 1.24 eV, where its cross-section for each volume is 10 μm² per μm³ and ε is −1.0 + 12i. By 5 eV that cross-section has risen further, to 44. The sphere's plasmon needs ε₁ near −3.5 and a small ε₂."]}, "run_times": {"this_property": ["r²SCAN single point with independent-particle optics (4 atoms, 1,024 k-points, 70 bands, k·p interpolation between the k-points): 16 s on 4 vCPUs (AMD EPYC)."]}}